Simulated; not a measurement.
{"fragment": "Ru(acac)3", "formula": "RuC15H21O6", "covered_by": "B*, 38 in the cell, or 23.9 a nm²", "abbreviations": {"acac": "acetylacetonate, C5H7O2"}, "face": "Ru(0001)", "about": "Part of a network of reactions for the thermal atomic layer deposition of Ru on itself. The slab was cut from the crystal at rev-vdW-DF2's lattice (a = 2.711, c = 4.276 Å), and is 6.4 Å thick, with its lowest 50% of atoms held. In rev-vdW-DF2's tests of this slab with Cl, CO and an adatom, a finer k-mesh than the energies' moved an energy of adsorption by up to 0.01 eV (0.5%), a wider cell (where the site was the same) by 0.01 eV (0.6%), and more held layers by 0.07 eV (3.3%), where the percentages are of those energies' mean size.", "method": "Plane-wave PAW DFT in our DFT code. rev-vdW-DF2 made the structures and vibrations, from starts that learned potentials proposed, and r²SCAN+rVV10, optB88-vdW and RPBE are single points on those structures. optB88-vdW is close kin to rev-vdW-DF2, so their agreement shows little. RPBE has no dispersion, so it binds large fragments too weakly, to the slab and to each other. A star marks what is adsorbed. Energies are electronic, with no zero-point energy unless they say so. PET-MAD ran with D3 dispersion. The slab is Ru100, with its lowest 50 atoms held, in a cell of 1.59 nm² by 30 Å, with a dipole correction. Its k-mesh is 2×2 shifted for structures and 3×3 shifted for energies, which are extrapolated from a Gaussian smearing of 0.2 eV. Each energy had a search for lower electronic states. rev-vdW-DF2's also tested for a magnet, and the other methods have spin only where it found one. In a bond or a structure the slab's atoms are marked (s) and the layer's (l), and z is from the slab's highest atom under the layer alone. Atoms count as bonded within 1.22 times the sum of their covalent radii plus 0.1 Å, and hollows of different stacking aren't told apart. Wavenumbers are with the slab held still, so by the reduced mass the stretch of a bond to one of its atoms is too low, by up to about half where that atom is much the lighter. The layer is held still too, so the stretch of a heavy atom's bond to one of its light atoms can be several times too low. The layer serves as the surface. Its atoms stay near their places in the lowest arrangement found in which all touch the slab, and none of the slab's moves by over about 1.8 Å. Each energy is taken against that layer alone. Whatever the equation names is added to the whole layer. Whether such a layer would form, or last at a process's temperature, isn't tested here.", "the_layer_alone_in_rev-vdW-DF2": {"copies_by_their_bonds": {"B to 2 Ru": 17, "B to 3 Ru": 17, "B to 1 Ru": 4}, "contacts_of_bonding_length_between_copies": {"B–B": 65}}, "known_errors": ["Against 9 binding energies of H, O and small molecules on Ru, Rh and Ir, derived from measurements, the mean absolute error was 0.33 eV (29% of the mean size) in rev-vdW-DF2, 0.49 (43%) in r²SCAN+rVV10, 0.33 (29%) in optB88-vdW and 0.29 (25%) in RPBE. In rev-vdW-DF2, all of them were too strong. RPBE's error is mostly that of NH₃ and two alkanes, which it binds too weakly or not at all. In rev-vdW-DF2, 7 differences between them of over 0.2 eV (0.61 on average) were 25% off, and 100% had the right sign. So rev-vdW-DF2 missed our pass mark (0.2 eV and 25%, with differences under 50% off and 85% right in sign). Trends between faces are barely tested. No measured case had a halogen, a precursor or a large ligand, or was on Mo or a compound.", "In all 26 whole reactions that were checked against tabulated enthalpies (of metal halides, carbonyls and RuO₄), all four methods put the way from the gaseous precursor to the film too far uphill, by a mean 1.6 to 1.9 eV a molecule (47% to 57% of the mean size). Their spread doesn't show this error, and how it's shared among the steps is unknown.", "That check is of clean faces. Among spectators only two values were checked, water's binding among O on Ru and CO's barrier to burning among O on Rh (with 0.44 of a layer, against the measured 0.5), and the mean absolute error was 0.18 eV (20% of the mean size) in rev-vdW-DF2, 0.33 (37%) in r²SCAN+rVV10, 0.18 (21%) in optB88-vdW and 0.27 (30%) in RPBE. These are too few for a pass.", "A lower arrangement may exist. A fragment that is no step's reactant has seldom had such a start.", "Of 161 random states and tops on covered faces, a search twice as long from another seed found one lower by over 0.1 eV for 29 (18%), by 1.12 eV at most, and only a higher one for 25. It found one for 1 of the 2 that had none.", "In 14 random cases with no spin in the narrower cells, VASP's r²SCAN+rVV10 gave the saddles' heights over their two ends within 0.008 eV of this program's on average (1.0% of their mean size), and 0.04 eV at worst."], "search": "The learned potential PET-MAD relaxed 112 starts, and then 96 changes to the lowest. The starts brought the free molecule down onto the layer, so a lower form may lie behind a barrier. Another learned potential relaxed the lowest again, with more starts. DFT relaxed 2 of the proposed structures.", "reaction": "Ru(acac)3(g) → Ru(acac)3*", "its_energy_eV": {"covered": {"rev-vdW-DF2": -1.92, "r²SCAN+rVV10": -1.99, "optB88-vdW": -1.98, "RPBE": 0.66, "range": "2.65 eV, 162% of their mean size (0.07 eV without RPBE)", "signs": "differ, but only by RPBE's"}, "clean": {"rev-vdW-DF2": -3.3, "r²SCAN+rVV10": -3.88, "optB88-vdW": -3.23, "RPBE": 1.01}}, "rise_from_the_clean_face_eV": {"rev-vdW-DF2": 1.38, "r²SCAN+rVV10": 1.89, "optB88-vdW": 1.25, "RPBE": -0.35, "range": "2.24 eV, 184% of their mean size (0.64 eV without RPBE)", "signs": "differ, but only by RPBE's"}, "in_rev-vdW-DF2": {"bonded": "O to 1 B; C to 1 B", "bonded_on_the_clean_face": "Ru to 1 Ru; C to 1 Ru (×5); O to 1 Ru (×3)", "bonds_to_the_slab_Å": {"O21–B(l)": [1.49], "C22–B(l)": [1.66]}, "own_bonds_Å": {"C2–C6": 1.5, "Ru1–O7": 2.0, "C6–O7": 1.28, "C6–C8": 1.4, "C8–C10": 1.4, "C10–C11": 1.51, "Ru1–O15": 2.08, "C10–O15": 1.28, "Ru1–C20": 2.11, "C16–C20": 1.5, "Ru1–O21": 2.11, "C20–O21": 1.39, "C20–C22": 1.5, "C22–C24": 1.51, "C24–C25": 1.48, "Ru1–O29": 2.05, "C24–O29": 1.25, "C30–C34": 1.5, "Ru1–O35": 2.02, "C34–O35": 1.28, "C34–C36": 1.41, "C36–C38": 1.4, "C38–C39": 1.5, "Ru1–O43": 2.01, "C38–O43": 1.29}, "bader_charge_e": -0.61, "bader_charges_e": {"Ru1": 1.51, "C2": 0.03, "C6": 0.73, "O7": -1.06, "C8": -0.05, "C10": 0.76, "C11": 0.02, "O15": -1.09, "C16": 0.03, "C20": 0.43, "O21": -1.22, "C22": -0.42, "C24": 0.83, "C25": -0.0, "O29": -1.06, "C30": 0.02, "C34": 0.73, "O35": -1.07, "C36": -0.06, "C38": 0.72, "C39": 0.02, "O43": -1.05}, "work_function_eV": {"the_layer_alone": 5.3, "with_it": 3.95}, "structure_Å": "Ru1 0.00 0.00 5.42; C2 -1.21 0.61 9.50; H3 -2.22 0.18 9.43; H4 -1.32 1.70 9.38; H5 -0.79 0.39 10.49; C6 -0.35 0.07 8.39; O7 -0.81 0.30 7.22; C8 0.82 -0.63 8.67; H9 1.10 -0.78 9.72; C10 1.62 -1.21 7.68; C11 2.82 -2.04 8.07; H12 2.73 -3.05 7.64; H13 2.94 -2.12 9.16; H14 3.73 -1.59 7.65; O15 1.44 -1.13 6.42; C16 2.66 -0.61 3.94; H17 2.86 0.45 4.15; H18 3.09 -0.88 2.97; H19 3.13 -1.23 4.72; C20 1.19 -0.90 3.92; O21 0.39 0.09 3.35; C22 0.76 -2.31 3.65; H23 1.46 -2.99 4.18; C24 -0.59 -2.56 4.27; C25 -1.36 -3.80 4.00; H26 -1.81 -3.71 2.99; H27 -0.70 -4.67 3.96; H28 -2.16 -3.92 4.73; O29 -1.08 -1.71 5.05; C30 2.01 3.77 5.26; H31 1.65 4.80 5.07; H32 2.55 3.73 6.22; H33 2.72 3.51 4.47; C34 0.88 2.78 5.27; O35 1.21 1.60 5.66; C36 -0.41 3.17 4.87; H37 -0.55 4.23 4.66; C38 -1.55 2.36 4.78; C39 -2.89 3.03 4.62; H40 -2.84 3.90 3.96; H41 -3.23 3.37 5.61; H42 -3.63 2.31 4.23; O43 -1.60 1.08 4.84; B(l) -0.37 0.00 2.07; B(l) 0.96 -2.70 2.05"}, "run_times": ["a search for a fragment's layers with the learned potential PET-MAD (138 atoms): 4,874 s on 16 vCPUs (Intel Xeon).", "anneals by molecular dynamics, and relaxations with a learned potential, and not DFT (138 atoms): 39 s on one shared H100.", "relaxations with a learned potential, and not DFT, 2 runs (138 to 181 atoms): 2 to 36 s each on one shared H100.", "rev-vdW-DF2 relaxation of a slab in our DFT code, 7 runs (138 to 181 atoms): 167 to 1,812 s each on 16 vCPUs (AMD EPYC, Intel Xeon).", "rev-vdW-DF2 single point on a slab in our DFT code, with a search for lower electronic states, 2 runs (138 atoms): 164 to 929 s each on 16 vCPUs (AMD EPYC, Intel Xeon).", "a search for a fragment's poses with the learned potential PET-MAD (181 atoms): 4,044 s on 16 vCPUs (Intel Xeon).", "a run of our DFT code that needed more memory, 2 runs (138 to 181 atoms): 477 to 743 s each on 16 vCPUs (Intel Xeon).", "rev-vdW-DF2 single point on a slab in our DFT code, with a search for lower electronic states, 3 runs (138 to 181 atoms): 574 to 705 s each on 32 vCPUs (AMD EPYC, Intel Xeon).", "r²SCAN+rVV10 single point on a slab in our DFT code, with a search for lower electronic states, 2 runs (138 to 181 atoms): 798 to 970 s each on 16 vCPUs (Intel Xeon).", "optB88-vdW single point on a slab in our DFT code, with a search for lower electronic states, 2 runs (138 to 181 atoms): 174 to 218 s each on 16 vCPUs (AMD EPYC).", "RPBE single point on a slab in our DFT code, with a search for lower electronic states, 2 runs (138 to 181 atoms): 103 to 209 s each on 16 vCPUs (AMD EPYC, Intel Xeon).", "rev-vdW-DF2 force constants of an adsorbate by finite differences in our DFT code, 8 runs (181 atoms): 1,721 to 3,879 s each on 16 vCPUs (AMD EPYC, Intel Xeon)."]}